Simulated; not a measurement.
{"material": "Two layers of MoSSe (S–Mo–Se from the bottom), parallel", "series": ["One layer on MoSSe (S–Mo–Se from the bottom), parallel, on a common lattice: the upper layer changes", "MoSSe (S–Mo–Se from the bottom) on one layer, parallel, on a common lattice: the lower layer changes"], "method": "Plane-wave PAW DFT in VASP, with static nuclei and a dipole correction, for a free-standing stack. It's relaxed in r²SCAN+rVV10 at 380 eV and 12×12 k-points, and again in each of rev-vdW-DF2, optB86b-vdW and LDA, on that method's own lattice. The lattice is the lone layer's. HSE06-D3(BJ) gives single points on the r²SCAN+rVV10 structures, at 350 eV and 9×9 k-points. Levels are generalised Kohn–Sham ones, on the mesh and the lines of symmetry, or for HSE06 on its mesh and at the main method's edges and valleys. Spin–orbit coupling is left out unless it's named, and starts with spin were tried in r²SCAN+rVV10. Each layer's type of structure is assumed, and it may never have been made in that form. The whole upper layer is shifted along the cell's long diagonal, and at each shift only its mean place in the plane is held. Each stacking keeps its symmetry, which in the hollows is threefold. Barriers and stresses are read from a Fourier series through those energies and slopes. Real bilayers switch by moving their walls, so the barrier gives no coercive field. The FFT grids are set by hand, so that compared runs share them, and VASP warns wherever one is under its accurate size.", "definitions": "In the eclipsed stacking the facing anions lie over each other, and the hollow ones are a third and two thirds of the cell's long diagonal from it. A stacking's letters are its planes' sites from the bottom, with capitals for the anions and a space between layers. Two layers are parallel if the sites run the same way from the first plane of each to its second. The binding energy is against the layers alone on the same lattice, per area of one interface, and a spacing is between the facing planes of atoms. The potential's step is the electrostatic potential in the vacuum above less that below, and so is positive where the dipole points up. An electron's vacuum level is that much higher below than above. The polarisation is the dipole per area, which is ε₀ times the step. The moved electrons are those that cross the middle of a gap as the layers are put together.", "known_errors": ["Against measurements, r²SCAN+rVV10's mean absolute error, as a share of their mean, is 16% for the steps of BN's and four dichalcogenides' parallel stacks of 2 to 6 layers (chiefly Wang et al., arXiv:2108.07659, and Cao et al., arXiv:2407.20303; 14 values, mostly too low; 18% in changes between like cases, with 13 of 16 the right way; mark met); 2.8% for a BN bilayer's steps up to 1.7 GPa (arXiv:2609.30491; 5 values, mostly too high; 13% in changes between like cases, with 10 of 10 the right way; mark met); 6% for the splittings at K between the layers of WSe₂ (2 values; 36% in changes between like cases, with 1 of 1 the right way; mark met); 7% for bilayers' shear modes (10 values, mostly too low; 29% in changes between like cases, with 4 of 4 the right way; mark met); 6% for their breathing modes (7 values, mostly too low; 48% in changes between like cases, with 5 of 5 the right way; mark met); 51% for a shear wall's width in WS₂ (Weston et al., arXiv:1911.12664, who don't define it; 1 value, too high; mark missed); 0.3% for hexagonal layers' lattice constants, against their bulk crystals' (11 values, mostly too high; 2.2% in changes between like cases, with 53 of 53 the right way; mark met); 1.6% for the distances between layers' middles, against their bulk crystals' (13 values, mostly too high; 3.4% in changes between like cases, with 67 of 67 the right way; mark met). The marks are our own, and were set beforehand.", "Barriers and binding energies weren't checked against measurements. In an early sample of these bilayers, the bridge's energy differs from the RPA's by 6% (40 cases, and 30% at worst) in r²SCAN+rVV10, and by 77% (40 cases, mostly above, and 124% at worst) in HSE06-D3(BJ). Neither the RPA nor HSE06-D3(BJ) has its own spacings, on which that energy depends steeply.", "The LDA has no long-range dispersion. Its binding energies in an early sample of bilayers differ from r²SCAN+rVV10's by 34% (144 cases, mostly below, and 50% at worst).", "In an early sample, Quantum ESPRESSO differs from VASP by 7% (47 cases, mostly below, and at worst −9.9 against +1.9 mV) in the step, and 11% (56 cases, mostly below, and 18% at worst) in the bridge's energy. Each such percentage is the sum of the differences' sizes over the sum of the values'. A later case can differ by more than the sample's worst.", "A Janus layer's own step differs between the codes through Quantum ESPRESSO's potentials, which were made for PBE. In one MoSSe layer its step is 11% under VASP's with PseudoDojo's and 5% over with SG15's, while harder potentials move VASP's by under 2%.", "Band edges and gaps weren't checked against measurements. These methods' gaps, HSE06's included, are usually under a free layer's quasiparticle gap."], "layers_from_the_bottom": [{"layer": "MoSSe (S–Mo–Se from the bottom)", "structure": "trigonal prismatic (H)", "r²SCAN+rVV10": {"own_lattice_constant_A": 3.236, "strain_percent": 0.0, "size_of_its_own_step_V": 0.741}}], "symmetry": "The two hollow stackings aren't related by symmetry, so they can differ in energy, and their dipoles needn't be opposite.", "lattice_constant_A": {"r²SCAN+rVV10": 3.236, "rev-vdW-DF2": 3.228, "optB86b-vdW": 3.225, "LDA": 3.182}, "binding_energy_in_the_lower_hollow_meV_per_A2": {"r²SCAN+rVV10": 21.79, "LDA": 13.7}, "stackings": {"first hollow": {"sites": "AbA BcB", "spacing_A": {"r²SCAN+rVV10": 3.159, "rev-vdW-DF2": 3.06, "optB86b-vdW": 3.076, "LDA": 2.928}, "potential's_step_mV": {"r²SCAN+rVV10": 1334.7, "rev-vdW-DF2": 1315.8, "optB86b-vdW": 1329.5, "LDA": 1229.9, "HSE06-D3(BJ)": 1442.0}, "upward_force_left_on_the_upper_layer_eV_per_A_per_cell": {"HSE06-D3(BJ)": -0.139}, "electrons_moved_up_1e12_per_cm2": {"r²SCAN+rVV10": [4.68]}, "shear_mode_of_rigid_layers_per_cm": {"r²SCAN+rVV10": 19.4, "rev-vdW-DF2": 21.1, "optB86b-vdW": 20.6, "LDA": 24.2}, "breathing_mode_of_rigid_layers_per_cm": {"r²SCAN+rVV10": 31.9, "rev-vdW-DF2": 33.2, "optB86b-vdW": 32.6, "LDA": 34.3}, "gap_eV": {"r²SCAN+rVV10": 0.904, "rev-vdW-DF2": 0.914, "rev-vdW-DF2 with spin–orbit coupling": 0.896, "optB86b-vdW": 0.93, "LDA": 0.916, "HSE06": 1.259}, "valence_and_conduction_edges_against_the_vacuum_above_eV": {"r²SCAN+rVV10": [-4.74, -3.835], "rev-vdW-DF2": [-4.765, -3.852], "rev-vdW-DF2 with spin–orbit coupling": [-4.753, -3.858], "optB86b-vdW": [-4.722, -3.791], "LDA": [-4.761, -3.845], "HSE06": [-4.894, -3.635]}, "their_places": {"r²SCAN+rVV10": ["Γ, with 79% and 21% on the layers from the bottom", "K, with 0% and 100% on the layers from the bottom"], "rev-vdW-DF2 with spin–orbit coupling": ["Γ, with 73% and 27% on the layers from the bottom", "K, with 0% and 100% on the layers from the bottom"], "HSE06": ["Γ, with 80% and 20% on the layers from the bottom", "K, with 0% and 100% on the layers from the bottom"]}}, "second hollow": {"sites": "AbA CaC", "energy_over_the_first_hollow_meV_per_cell": {"r²SCAN+rVV10": 5.86, "optB86b-vdW": 7.57, "LDA": 10.91, "HSE06-D3(BJ)": 10.81}, "spacing_A": {"r²SCAN+rVV10": 3.203, "rev-vdW-DF2": 3.112, "optB86b-vdW": 3.132, "LDA": 3.0}, "potential's_step_mV": {"r²SCAN+rVV10": 1441.4, "rev-vdW-DF2": 1438.0, "optB86b-vdW": 1446.0, "LDA": 1389.5, "HSE06-D3(BJ)": 1542.5}, "upward_force_left_on_the_upper_layer_eV_per_A_per_cell": {"HSE06-D3(BJ)": -0.136}, "electrons_moved_up_1e12_per_cm2": {"r²SCAN+rVV10": [1.33]}, "shear_mode_of_rigid_layers_per_cm": {"r²SCAN+rVV10": 17.3, "rev-vdW-DF2": 18.4, "optB86b-vdW": 17.9, "LDA": 20.4}, "breathing_mode_of_rigid_layers_per_cm": {"r²SCAN+rVV10": 31.7, "rev-vdW-DF2": 32.7, "optB86b-vdW": 31.9, "LDA": 32.9}, "gap_eV": {"r²SCAN+rVV10": 0.836, "rev-vdW-DF2": 0.847, "rev-vdW-DF2 with spin–orbit coupling": 0.829, "optB86b-vdW": 0.867, "LDA": 0.857, "HSE06": 1.197}, "valence_and_conduction_edges_against_the_vacuum_above_eV": {"r²SCAN+rVV10": [-4.668, -3.832], "rev-vdW-DF2": [-4.694, -3.847], "rev-vdW-DF2 with spin–orbit coupling": [-4.682, -3.853], "optB86b-vdW": [-4.654, -3.787], "LDA": [-4.701, -3.845], "HSE06": [-4.828, -3.631]}, "their_places": {"r²SCAN+rVV10": ["Γ, with 84% and 16% on the layers from the bottom", "K, with 0% and 100% on the layers from the bottom"], "rev-vdW-DF2 with spin–orbit coupling": ["Γ, with 80% and 20% on the layers from the bottom", "K, with 0% and 100% on the layers from the bottom"], "HSE06": ["Γ, with 84% and 16% on the layers from the bottom", "K, with 0% and 100% on the layers from the bottom"]}}, "bridge": {"sites": "midway between the hollows", "energy_over_the_first_hollow_meV_per_cell": {"r²SCAN+rVV10": 17.65, "LDA": 25.37, "HSE06-D3(BJ)": 32.6}, "spacing_A": {"r²SCAN+rVV10": 3.29, "LDA": 3.111}, "potential's_step_mV": {"r²SCAN+rVV10": 1396.2, "LDA": 1323.0, "HSE06-D3(BJ)": 1500.5}, "upward_force_left_on_the_upper_layer_eV_per_A_per_cell": {"HSE06-D3(BJ)": -0.127}}, "eclipsed": {"sites": "AbA AbA", "energy_over_the_first_hollow_meV_per_cell": {"r²SCAN+rVV10": 72.86, "optB86b-vdW": 75.29, "LDA": 77.64, "HSE06-D3(BJ)": 131.81}, "spacing_A": {"r²SCAN+rVV10": 3.786, "rev-vdW-DF2": 3.701, "optB86b-vdW": 3.708, "LDA": 3.714}, "potential's_step_mV": {"r²SCAN+rVV10": 1425.2, "rev-vdW-DF2": 1420.2, "optB86b-vdW": 1432.5, "LDA": 1368.0, "HSE06-D3(BJ)": 1527.5}, "upward_force_left_on_the_upper_layer_eV_per_A_per_cell": {"HSE06-D3(BJ)": -0.101}}}, "sliding_between_the_hollows": {"change_in_the_step_from_the_first_to_the_second_mV": {"r²SCAN+rVV10": 106.7, "rev-vdW-DF2": 122.2, "optB86b-vdW": 116.5, "LDA": 159.6, "HSE06-D3(BJ)": 100.5}, "half_the_change_in_polarisation_pC_per_m": {"r²SCAN+rVV10": 0.472, "rev-vdW-DF2": 0.541, "optB86b-vdW": 0.516, "LDA": 0.706, "HSE06-D3(BJ)": 0.445}, "methods_agree_on_that_change's_sign": "yes", "methods_agree_on_the_lower_hollow": "yes", "barrier_from_the_lower_hollow_meV_per_cell": {"r²SCAN+rVV10": 17.75, "LDA": 25.6}, "barrier_from_the_lower_hollow_meV_per_A2": {"r²SCAN+rVV10": 1.958, "LDA": 2.92}, "barrier_from_the_higher_hollow_meV_per_cell": {"r²SCAN+rVV10": 11.9, "LDA": 14.68}, "largest_shear_stress_out_of_the_lower_hollow_MPa": {"r²SCAN+rVV10": 506.0, "optB86b-vdW": 572.0, "LDA": 771.0}}, "r²SCAN+rVV10_along_the_long_diagonal": {"shift_from_the_eclipsed_stacking_A": [0.0, 0.934, 1.868, 2.335, 2.802, 3.269, 3.736, 4.67], "energy_meV_per_cell": [72.86, 46.58, 0.0, 9.55, 17.65, 13.12, 5.86, 47.33], "spacing_A": [3.786, 3.527, 3.159, 3.231, 3.29, 3.255, 3.203, 3.532], "potential's_step_mV": [1425.2, 1400.5, 1334.7, 1358.7, 1396.2, 1426.7, 1441.4, 1418.0]}, "r²SCAN+rVV10_structure_in_the_first_hollow": {"cell_A": [[2.802, -1.6178, 0.0], [2.802, 1.6178, 0.0], [0.0, 0.0, 24.0]], "fractional_positions": {"S": "0.0000 0.0000 0.3000; 0.3333 0.3333 0.5658", "Mo": "0.3333 0.3333 0.3636; 0.6667 0.6667 0.6294", "Se": "0.0000 0.0000 0.4342; 0.3333 0.3333 0.7000"}}, "run_times": ["r²SCAN+rVV10 relaxation in VASP, 6 runs (3 to 6 atoms): 49 to 341 s each on 8 vCPUs (AMD EPYC).", "r²SCAN+rVV10 relaxation in VASP, 6 runs (6 atoms): 235 to 511 s each on 16 vCPUs (AMD EPYC, Intel Xeon).", "r²SCAN+rVV10 single point and bands in VASP, 2 runs (6 atoms): 114 to 115 s each on 16 vCPUs (AMD EPYC).", "r²SCAN+rVV10 single points in VASP, 2 runs (6 atoms): 360 to 361 s each on 8 vCPUs (AMD EPYC, Intel Xeon).", "rev-vdW-DF2 relaxation in VASP, 10 runs (3 to 6 atoms): 29 to 321 s each on 8 vCPUs (AMD EPYC).", "rev-vdW-DF2 single point and bands in VASP, 2 runs (6 atoms): 81 to 603 s each on 8 vCPUs (AMD EPYC).", "rev-vdW-DF2 single point and bands with spin–orbit coupling in VASP, 2 runs (6 atoms): 273 to 296 s each on 16 vCPUs (AMD EPYC).", "rev-vdW-DF2 single points in VASP, 2 runs (6 atoms): 244 to 854 s each on 8 vCPUs (AMD EPYC).", "optB86b-vdW relaxation in VASP, 10 runs (3 to 6 atoms): 31 to 964 s each on 8 vCPUs (AMD EPYC, Intel Xeon).", "optB86b-vdW single point and bands in VASP, 2 runs (6 atoms): 87 to 89 s each on 8 vCPUs (AMD EPYC).", "optB86b-vdW single points in VASP, 2 runs (6 atoms): 289 to 298 s each on 8 vCPUs (AMD EPYC).", "LDA relaxation in VASP, 10 runs (3 to 6 atoms): 12 to 1,111 s each on 8 vCPUs (AMD EPYC, Intel Xeon).", "LDA single point and bands in VASP, 2 runs (6 atoms): 105 to 112 s each on 8 vCPUs (AMD EPYC).", "LDA single points in VASP, 2 runs (6 atoms): 180 to 778 s each on 8 vCPUs (AMD EPYC).", "HSE06-D3(BJ) single point in VASP, 4 runs (6 atoms): 802 to 1,607 s each on 32 vCPUs (AMD EPYC).", "r²SCAN+rVV10 single points with spin in VASP, 2 runs (6 atoms): 527 to 620 s each on 8 vCPUs (AMD EPYC).", "r²SCAN+rVV10 single points of the layers, together and alone, in VASP, 2 runs (6 atoms): 211 to 216 s each on 8 vCPUs (AMD EPYC)."]}